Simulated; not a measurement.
{"formula": "TlSrPuCl6", "space_group": "P-31c", "property": "effective masses", "method": {"name": "r²SCAN+rVV10 without spin–orbit coupling or phonons, as the bare bands' conductivity masses, averaged over each edge's carriers at 300 K", "program": "The DFT code and BoltzTraP2 26.3.1"}, "notes": ["A carrier's mass is the harmonic mean over directions.", "The distance to the next band is the least at one k-point, among the states within 0.1 eV of the edge.", "The masses are averaged over magnetic domains.", "A density-of-states mass is that of one band with both spins which would hold as many carriers.", "The moments are held in their order, which a real crystal may have lost at 300 K. Another order, even of nearly the same energy, can halve or double a heavy mass.", "Values are capped at 50 mₑ. A heavier mass is only rough, and the interpolation's noise can make it far too light.", "In reality an actinide's 5f bands are much changed by spin–orbit coupling and by correlation, which are left out, so the figures for any edge that is made of them are only a rough guide.", "The remaining notes are on the crystal's structure and ground state.", "A partly filled 5f shell has several states in r²SCAN, and a calculation can end in one that is up to 0.1 eV per atom above the lowest, with another gap and another ranking of the magnetic orders.", "r²SCAN puts the filled 5f levels of plutonium too high and the empty ones too low, so the real gap may be much wider than r²SCAN's, as it was by 1.5 to 2 eV in our tests of three dioxides.", "With spin–orbit coupling a gap in r²SCAN+rVV10 is usually too narrow, so it needn't be nearer the real one than the gap without.", "r²SCAN+rVV10 can choose the wrong magnetic order, or give one to a crystal that really has none."], "caution": "Some of these results are doubtful; see the notes after them.", "values": {"electron_mass_mₑ": "over 50", "electron_masses_by_direction_mₑ": {"in the ab plane": "over 50", "along c": "over 50"}, "electron_density_of_states_mass_mₑ": 17, "effective_density_of_conduction_states_at_300_K_per_cm3": 1.7e+21, "conduction_bottom_at": "M", "distance_to_the_next_conduction_band_of_its_spin_eV": 0.0, "distance_to_the_conduction_bottom_of_the_other_spin_eV": 1.63, "hole_mass_mₑ": "over 50", "hole_masses_by_direction_mₑ": {"in the ab plane": "over 50", "along c": "over 50"}, "hole_density_of_states_mass_mₑ": 24, "effective_density_of_valence_states_at_300_K_per_cm3": 2.9e+21, "valence_top_at": "L", "distance_to_the_next_valence_band_of_its_spin_eV": 0.0, "distance_to_the_valence_top_of_the_other_spin_eV": 1.58}, "structure": {"cell": {"a": 7.441, "c": 12.489}, "sites": [["Tl", "2b", 0, 0, 0], ["Sr", "2c", "1/3", "2/3", 0.25], ["Pu", "2d", "2/3", "1/3", 0.25], ["Cl", "12i", 0.016, 0.3742, 0.6295]], "relaxed_in": "r²SCAN+rVV10", "starting_structure": "a calculated one from the Alexandria database"}, "ground_state": {"method": "r²SCAN+rVV10", "program": "dft", "energy_above_hull_meV_per_atom": 88, "magnetic_order": "ferromagnetic", "kind_of_order_is_decided_in_this_method": false}, "notes_on_the_results": {"notes": ["The conduction band comes within 0.02 eV of its bottom at M too.", "Electrons, whose edge lies at M: 110 mₑ in the ab plane and 140 along c, with a harmonic mean of 120. Their band comes within 0.02 eV of that edge at M, where the gap counts as direct. Their density-of-states mass, that of one band with both spins which would hold as many carriers as all their valleys do, is 16.8 mₑ. At the edge's own wavevector, the next band of its spin lies 0.03 eV higher. Among the states within 0.1 eV of the edge, that vertical distance falls to zero. The other spin's edge lies about 1.63 eV higher.", "The valence band comes within 0.02 eV of its top at M too.", "Holes, whose edge lies at L: 4200 mₑ in the ab plane and 4000 along c, with a harmonic mean of 4200. Their band comes within 0.02 eV of that edge at M, where the gap counts as direct. Their density-of-states mass, that of one band with both spins which would hold as many carriers as all their valleys do, is 23.5 mₑ. Two bands of one spin meet at the edge, to within 5 meV. The other spin's edge lies about 1.58 eV lower.", "The gap of these bands, 1.12 eV, is well under HSE06's, 3.63, so their edges may be other states than the real ones, or have other shapes.", "The interpolation failed our checks on a uniform k-mesh of 108 points, so these masses are from one of 256, with any finer points near the band edges.", "The remaining notes are on the crystal's structure and ground state.", "The ground state's moments on plutonium are the spins alone, without the orbital moments that spin–orbit coupling brings. The real moments on plutonium, and their order, may be quite different, or they may vanish.", "The magnetic order is undecided, since the lowest states are too close to rank with confidence. The spins lie 7.4 Å or more apart and hardly couple, so they would be paramagnetic at all but the lowest temperatures.", "A distortion to a lower symmetry strains the crystal by up to 0.4% and shifts atoms by up to 0.02 Å, which is averaged out in the structure that is given."], "on_the_method": {"known_error": "We have no test on magnets or on bands as narrow as its electrons' and holes', whose masses depend strongly on the functional, and whose real carriers often hop as small polarons."}}, "run_times": {"this_property": ["r²SCAN+rVV10 single point with band energies, 10 runs (18 atoms, 60 k-points, spin-polarised): from 1.9 min (bands at 34 k-points) to 7.1 min (bands at 320 k-points) on 16 vCPUs (Intel Xeon), summing to 42 min.", "BoltzTraP2, band interpolation and Boltzmann transport, 2 runs (18 atoms, 10 bands): 3 s (90 irreducible k-points) and 4 s (34 irreducible k-points) on 4 vCPUs (AMD EPYC).", "Together these used 11 vCPU-hours."]}}